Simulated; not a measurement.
{"formula": "SrCu2Sb2", "space_group": "I4/mmm", "property": "relaxed structure and formation energy", "method": {"name": "r²SCAN", "program": "dft", "known_error": "On compounds other than oxides and halides in our tests, it missed measured formation enthalpies by 0.06 eV per atom and volumes by 1.6% on average. Its competing phases and elements may have used any of our builds. Put on one zero, their energies agreed within 0.13 meV per atom in nine of ten, but about one magnetic run in fifty ended in another state."}, "notes": ["A learned potential took the relaxation's first steps, and DFT finished it. No distortion of lower symmetry was looked for, except any that an order of spins or orbitals brings, so the crystal may be unstable against one.", "The values with spin–orbit coupling rest on a further run, with no atom moved. All the others leave it out.", "The hull is built from a list of measured and predicted phases of these elements, in the same method. Most of those were relaxed by a learned potential and then loosely by DFT, which in a few left the potential's cell as it was.", "In our tests the cohesive energies of 22 transition metals missed by 0.4 eV per atom on average, and a compound carries its elements' errors in proportion.", "The states at the Fermi level are averaged over about 0.1 eV.", "The formation energy is relative to fcc Sr (ferromagnetic in r²SCAN, unlike the real metal; the moments lower that metal by about 8 meV per Sr atom), fcc Cu and rhombohedral Sb."], "values": {"formation_energy_eV_per_atom": -0.454, "energy_above_hull_meV_per_atom": 49, "cohesive_energy_eV_per_atom": 3.39, "band_gap_eV": 0.0, "states_at_fermi_level_per_eV_per_atom": 0.35, "unenhanced_sommerfeld_coefficient_mJ_per_K2_per_mol_of_atoms": 0.82, "density_g_per_cm3": 6.61, "volume_Å3_per_atom": 23.03, "magnetic_order": "none", "formation_energy_with_spin_orbit_eV_per_atom": -0.453, "band_gap_with_spin_orbit_eV": 0.0, "states_at_fermi_level_with_spin_orbit_per_eV_per_atom": 0.35, "dimensions_of_bonding": 3, "is_polar": false, "nearest_neighbours_Å": {"Cu–Sb": 2.62, "Sr–Sb": 3.51}, "neighbours": {"Sr": "8 Sb at 3.51 Å and 8 Cu at 3.64 Å [2 more Sb at 4.21 Å]", "Cu": "4 Sb at 2.62 Å, 4 Cu at 3.17 Å and 4 Sr at 3.64 Å", "Sb": "4 Cu at 2.62 Å, 1 Sb at 3.03 Å and 4 Sr at 3.51 Å [1 more Sr at 4.21 Å]"}, "lowest_mixture_of_other_formulas": [{"formula": "SrCuSb", "space_group": "P6_3/mmc", "share_of_atoms": 0.6, "formation_energy_eV_per_atom": -0.835, "structure_is_from": "the Materials Project"}, {"formula": "Cu", "share_of_atoms": 0.2}, {"formula": "Sb", "share_of_atoms": 0.2}], "energy_above_that_mixture_meV_per_atom": 47}, "measured": ["Measured on SrCu2Sb2 (P4/nmm): Sommerfeld coefficient 0.78 mJ/(K² mol of atoms) (below 3.5 K, by relaxation calorimetry, on a single crystal).", "Measured on SrCu2Sb2 (P4/nmm): band gap 0 eV (a metal, no gap)."], "structure": {"cell": {"a": 4.485, "c": 11.451}, "sites": [["Sr", "2a", 0, 0, 0], ["Cu", "4d", 0, 0.5, 0.25], ["Sb", "4e", 0, 0, 0.3678]], "relaxed_in": "r²SCAN", "before_relaxation": {"source": "a calculated one from the Open Quantum Materials Database", "space_group": "I4/mmm", "cell": {"a": 4.479, "c": 11.558}, "sites": [["Sr", "2a", 0, 0, 0], ["Cu", "4d", 0, 0.5, 0.25], ["Sb", "4e", 0, 0, 0.3695]]}}, "notes_on_the_results": {"notes": ["The crystal lies 49 meV per atom above another structure of this formula, one from the Materials Project in space group P4/nmm. That structure has a formation energy of −0.503 eV per atom and 22.5 Å³ per atom, and is listed with 10 atoms in its primitive cell. On its own mesh of k-points, that structure's gap is zero in r²SCAN. The Materials Project or the COD lists a sample in that space group.", "The relaxed crystal is itself among the listed phases, one built by analogy with a form of SrCu₂As₂.", "No lower state came from starting with parallel spins."]}, "run_times": {"relaxation_and_ground_state": ["The learned potential PET-MAD, first guess at the structure, which DFT may not use (5 atoms): 10 s on 4 vCPUs (AMD EPYC).", "r²SCAN single point, 5 runs (5 atoms): from 7 s (75 k-points, spin-polarised) to 21 s (864 k-points) on 4 vCPUs (Intel Xeon), summing to 65 s.", "r²SCAN relaxation (5 atoms, 400 k-points, 5 steps): 12 s on 4 vCPUs (Intel Xeon).", "r²SCAN single point with band energies (5 atoms, 400 k-points, bands at 184 k-points): 9 s on 4 vCPUs (AMD EPYC).", "r²SCAN single point with density of states (5 atoms, 147 k-points, 1,176-point k-mesh for the density of states): 12 s on 4 vCPUs (Intel Xeon).", "r²SCAN+SOC single point with density of states (5 atoms, 147 k-points, 1,176-point k-mesh for the density of states): 19 s on 16 vCPUs (Intel Xeon).", "Together these used 12 vCPU-minutes."]}}